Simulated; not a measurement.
{"formula": "LiAc3Ti2O9", "space_group": "P-3m1", "property": "orbital make-up of the electronic states", "method": {"name": "r²SCAN, with Löwdin's projections of the states", "program": "our DFT code", "known_error": "In our tests on 61 crystals, our DFT code and VASP agreed within 0.05 eV on a centre and 1 point on a share nine times in ten, but another choice of orbitals often changes a share by 10 to 60% of itself, and typically moves a centre by 0.1 eV, or by 0.3 for an early metal's d and 0.7 for a metal's p."}, "notes": ["Our DFT code projects the states on free atoms' orbitals, made orthogonal by Löwdin's method, and our own script averages over energy, so counts and shares are approximate.", "A shell's centre is the mean energy of the middle 80% of its filled states, over all its element's atoms, and its marks are the means around their 10% and 90% points. Its count includes its share of the bonds, so a formally empty shell has one too.", "What a shell has below the lowest energy that is counted, as in the 2s bands of N, O and F, is left out, so its count can be short.", "Energies are from the valence-band top, and states are counted down to −12 eV. A shell may have gaps between its marks, so its centre is a mean and needn't be a level. Weight in a distant band can pull a mark far out, and the centre too.", "The shares of the highest filled and the lowest empty state are means over any states that are degenerate with them. Those within 0.3 eV can differ, since a flatter band nearby can outweigh that state.", "The rest of the states lies in shells that aren't named, such as most elements' outer s, or in no orbital, as between the atoms. Most metals' empty p shells aren't projected on, so their neighbours' counts and shares take in part of that weight.", "The d shell of Ac is wide enough to take in part of the neighbours' states, so its weight in the filled states can be too high.", "The f shell of Ac is empty in the free atom, so its count is mixed in from other states, and its weight in the filled states depends much on the projection.", "r²SCAN puts the empty f levels of Ac too low, so their share of the lowest empty states can be too high.", "The values leave out spin–orbit coupling.", "The remaining notes are on the crystal's structure and ground state.", "In a wide-gap oxide of Ti, V, Nb, Ta, Mo or W, the gap in r²SCAN is typically 0 to 15% below the measured edge of absorption, by our tests."], "structure": {"cell": {"a": 5.599, "c": 6.893}, "sites": [["Li", "1a", 0, 0, 0], ["Ac", "1b", 0, 0, 0.5], ["Ac", "2d", "1/3", "2/3", 0.159], ["Ti", "2d", "1/3", "2/3", 0.6773], ["O", "3f", 0.5, 0, 0.5], ["O", "6i", 0.1714, 0.8286, 0.8258]], "relaxed_in": "r²SCAN", "starting_structure": "a calculated one from the Alexandria database"}, "values": {"filled_shells": {"Ac 6d": {"electrons_per_atom": 1.0, "centre_eV": -2.58, "lower_mark_eV": -3.8, "upper_mark_eV": -1.0}, "Ac 5f": {"electrons_per_atom": 0.4, "centre_eV": -2.0, "lower_mark_eV": -3.8, "upper_mark_eV": -0.6}, "Ti 3d": {"electrons_per_atom": 1.9, "centre_eV": -3.02, "lower_mark_eV": -3.9, "upper_mark_eV": -1.5}, "O 2p": {"electrons_per_atom": 4.8, "centre_eV": -1.94, "lower_mark_eV": -3.7, "upper_mark_eV": -0.5}}, "shares_within_0.3_eV_of_the_valence_band_top_percent": {"O 2p": 95, "Ac 6d": 1, "Ac 5f": 1, "Ti 3d": 1, "the rest": 2}, "shares_within_0.3_eV_of_the_conduction_band_bottom_percent": {"Ti 3d": 78, "O 2p": 10, "Ac 6d": 7, "Ac 5f": 3, "the rest": 2}, "shares_of_the_highest_filled_state_percent": {"O 2p": 96, "Ac 5f": 1, "the rest": 2}, "shares_of_the_lowest_empty_state_percent": {"Ti 3d": 79, "O 2p": 9, "Ac 6d": 8, "Ac 5f": 1, "the rest": 3}}, "ground_state": {"method": "r²SCAN", "program": "our DFT code", "energy_above_hull_meV_per_atom": 0, "magnetic_order": "none"}, "run_times": {"this_property": ["Our DFT code, r²SCAN single point with density of states (15 atoms, 100 k-points, 1,152-point k-mesh for the density of states): 15 s on 16 vCPUs (Intel Xeon)."]}}